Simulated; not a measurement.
{"formula": "Na2CuF5", "space_group": "Imm2", "property": "magnetic ground state among collinear orders", "method": {"name": "r²SCAN", "program": "dft", "known_error": "On insulators without a U in our tests, it told rightly whether a magnet has a net moment or is an antiferromagnet in 124 of 135, missed measured ordered moments by 0.4 μB on average, and gave an order to 9 of 22 that really have none. Its competing phases and elements may have used any of our builds. Put on one zero, their energies agreed within 0.13 meV per atom in nine of ten, but about one magnetic run in fifty ended in another state."}, "notes": ["The moments are spins alone, and a site's is that within a sphere whose radius is about 0.4 of its atom's shortest bond.", "A label such as F1 counts that element's sites, in the structure's order."], "caution": "Some of these results are doubtful; see the notes after them.", "values": {"magnetic_order": "antiferromagnetic", "kind_of_order_is_decided_in_this_method": true, "net_moment_μB_per_formula_unit": 0.0, "site_moments_μB": {"Cu": [1.14, -1.14], "F1": [0.13, -0.13], "F2": [0.14, -0.14], "F4": [0.13, -0.13]}, "list_of_orders": [{"order": "the ground state's order (spins opposed in all of the Cu–Cu pairs at 3.81 Å and half at 5.89 Å)", "energy_meV_per_magnetic_atom": -161}, {"order": "spins opposed in none of the Cu–Cu pairs at 3.81 Å and all at 5.89 Å", "energy_meV_per_magnetic_atom": -0.6}, {"order": "spins opposed in none of the Cu–Cu pairs at 3.81 Å and half at 5.89 Å", "energy_meV_per_magnetic_atom": -0.5}, {"order": "parallel spins", "energy_meV_per_magnetic_atom": 0}]}, "structure": {"cell": {"a": 3.787, "b": 8.217, "c": 7.525}, "sites": [["Na", "4d", 0, 0.2691, 0], ["Cu", "2a", 0, 0, 0.2956], ["F", "2a", 0, 0, 0.0496], ["F", "2a", 0, 0, 0.5433], ["F", "2b", 0, 0.5, 0.8053], ["F", "4d", 0, 0.2283, 0.3031]], "relaxed_in": "r²SCAN", "starting_structure": "a calculated one from the Alexandria database"}, "ground_state": {"method": "r²SCAN", "program": "dft", "energy_above_hull_meV_per_atom": 60}, "notes_on_the_results": {"notes": ["By their coarse meshes of k-points, the list's energies can be several meV off.", "Started from a learned potential's guess instead, DFT relaxes the crystal into another form, with space group Immm and 14.41 Å³ per atom, which is 11 meV per atom lower, and which the energy above the hull doesn't count. That form is antiferromagnetic, with moments of up to 1.17 μB within atomic spheres.", "Spins are opposed in all of the Cu–Cu pairs at 3.79 Å. The spins form alternating (101) layers, 3.4 Å apart. The pairs that F bridges at over 140° are Cu–F–Cu at 3.79 Å (176°), all opposed.", "This is the lowest state found from five collinear starts. The list's distances and energies, per Cu, are from rougher runs with fewer k-points, on the structure relaxed from parallel spins. With the two compared states relaxed and with the full k-points, this state lies 172 meV per Cu below parallel spins. The list leaves out the state without moments, which lies at +509.", "Without a U, the gap in r²SCAN of a compound with moments on an open d shell can be several times too narrow."]}}